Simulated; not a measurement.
{"formula": "TlCuMnCl6", "space_group": "C2", "property": "magnetic ground state among collinear orders", "method": {"name": "r²SCAN+U+rVV10 (U = 1.7 eV on Mn)", "program": "dft", "known_error": "On oxides and halides with a U in our tests, it told rightly whether a magnet has a net moment or is an antiferromagnet in 158 of 184, missed measured ordered moments by 0.3 μB on average, and gave an order to 10 of 11 that really have none. Its competing phases and elements may have used any of our builds. Put on one zero, their energies agreed within 0.13 meV per atom in nine of ten, but about one magnetic run in fifty ended in another state."}, "notes": ["The moments are spins alone, and a site's is that within a sphere whose radius is about 0.4 of its atom's shortest bond.", "A label such as Cl2 counts that element's sites, in the structure's order.", "The values with spin–orbit coupling rest on a further run, with no atom moved and the spins started along c. All the others leave it out.", "r²SCAN binds monovalent Cu in halides too weakly against divalent Cu and the metal, by 0.3 to 0.5 eV for each Cu atom in our tests against measurement. So it makes the real CuCl, CuBr and CuI unstable, and halides with less Cu too stable."], "caution": "Some of these results are doubtful; see the notes after them.", "values": {"magnetic_order": "ferromagnetic", "kind_of_order_is_decided_in_this_method": true, "net_moment_μB_per_formula_unit": 5.0, "magnetisation_T": 0.25, "site_moments_μB": {"Cu": 0.57, "Mn": 3.81, "Cl2": -0.03, "Cl3": 0.11}, "with_spin_orbit": {"sizes_of_spin_moments_μB": {"Cu": 0.57, "Mn": 3.81}, "net_spin_moment_μB_per_formula_unit": 5.0}, "without_it_on_the_same_k_points": {"sizes_of_spin_moments_μB": {"Cu": 0.57, "Mn": 3.81}, "net_spin_moment_μB_per_formula_unit": 5.0}, "list_of_orders": [{"order": "parallel spins", "energy_meV_per_magnetic_atom": 0}, {"order": "spins opposed in none of the Cu–Mn pairs at 3.51 Å, none at 3.74 Å and half of the Cu–Cu pairs at 6.84 Å", "energy_meV_per_magnetic_atom": 1.6}, {"order": "spins opposed in none of the Cu–Mn pairs at 3.51 Å, none at 3.74 Å and all of the Cu–Cu pairs at 6.84 Å", "energy_meV_per_magnetic_atom": 3.2}, {"order": "spins opposed in all of the Cu–Mn pairs at 3.51 Å, none at 3.74 Å and none of the Cu–Cu pairs at 6.84 Å", "energy_meV_per_magnetic_atom": 8.9}, {"order": "Cu opposed to Mn (spins opposed in all of the Cu–Mn pairs at 3.51 Å, all at 3.74 Å and none of the Cu–Cu pairs at 6.84 Å)", "energy_meV_per_magnetic_atom": 9.9}]}, "structure": {"cell": {"a": 6.702, "b": 10.333, "c": 6.837, "beta": 95.01}, "sites": [["Tl", "2a", 0, 0, 0], ["Cu", "2b", 0, 0.6828, 0.5], ["Mn", "2b", 0, 0.3435, 0.5], ["Cl", "4c", 0.1162, 0.5148, 0.7046], ["Cl", "4c", 0.159, 0.198, 0.7118], ["Cl", "4c", 0.1759, 0.8292, 0.6906]], "relaxed_in": "r²SCAN+U+rVV10 (U = 1.7 eV on Mn)", "starting_structure": "a calculated one from the Alexandria database"}, "ground_state": {"method": "r²SCAN+U+rVV10", "program": "dft", "energy_above_hull_meV_per_atom": 80}, "notes_on_the_results": {"notes": ["By their coarse meshes of k-points, the list's energies can be several meV off.", "This is the lowest state found from 14 collinear starts. The list's distances and energies, per Cu or Mn atom, are from rougher runs with fewer k-points, on the structure relaxed from parallel spins. With the two compared states relaxed and with the full k-points, the best other state of short period (spins opposed in none of the Cu–Mn pairs at 3.51 Å, none at 3.74 Å and all of Cu–Cu at 6.84 Å) lies 2.9 meV per Cu or Mn atom higher. An order that turns over less often, as with two layers up and two down, or unevenly, as with one spin in four, lies closer to parallel spins, at +1.5 meV per Cu or Mn atom with the full k-points, but isn't counted as the best other state. The list leaves out further states, from +4.2 up.", "The electrons with a U may settle in several states, and this is the lowest that a search found in this cell.", "The crystal has moments on Cu, which has no U, and in our tests on such compounds the gap in r²SCAN+U+rVV10 was typically a third of HSE06's."]}}